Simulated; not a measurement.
{"formula": "Ag2Ga2Te3Se", "space_group": "C2", "property": "point defect", "of": {"defect": "Sr on Ag's site"}, "method": {"name": "r²SCAN+rVV10 supercell at one k-point, searched from several starting structures in PBEsol, corrected for its size, and set against HSE06's band edges", "program": "VASP 6.6.1, with our DFT code for the band edges and the permittivity, and pydefect 0.10.1 for the correction", "known_error": "Twenty donors' levels were 0.15 eV from measured ones on average, but the seven deeper than 0.1 eV were 0.4 off and the worst 1.4; formation energies were 0.5 eV off for Schottky and Frenkel pairs, nearly all in halides, and a like calculation of neutral oxygen vacancies was 0.8 eV off."}, "notes": ["Charges from +1 to −1 were calculated, in a supercell of 48 atoms whose images lie 11.6 Å apart. There, at one mean-value k-point, away from Γ, VASP relaxed ten defect structures with PBEsol, and then, with r²SCAN+rVV10, the best at each charge that the defect held. A relaxation stops, often at its first step in the second functional, once it is predicted to gain under 4 meV more in the first or 8 meV in the second, and that gain is counted. One that runs out of steps may have up to 50 meV left. The size correction (after Kumagai and Oba) uses a static permittivity of 11.6 to 12.0 by axis.", "Only the nearest neighbours are listed, so longer bonds may be left out.", "The remaining notes are on the crystal's structure and ground state.", "r²SCAN+rVV10 puts Cu's and Ag's filled d levels too high, so such a compound's gap is typically 0.6 to 1.1 eV too narrow, and can close.", "With spin–orbit coupling a gap in r²SCAN+rVV10 is usually too narrow, so it needn't be nearer the real one than the gap without."], "caution": "Some of these results are doubtful; see the notes after them.", "values": {"stable_charges": null, "transition_levels": null, "formation_energy_with_fermi_level_at_valence_band_top_eV": null, "formation_energy_with_fermi_level_in_mid_gap_eV": null}, "structure": {"cell": {"a": 13.197, "b": 6.291, "c": 6.198, "beta": 117.02}, "sites": [["Ag", "4c", 0.1179, 0, 0.857], ["Ga", "4c", 0.1218, 0.4778, 0.3822], ["Te", "2a", 0, 0.7118, 0], ["Te", "4c", 0.2499, 0.7345, 0.7341], ["Se", "2b", 0, 0.2663, 0.5]], "relaxed_in": "r²SCAN+rVV10", "starting_structure": "a calculated one from the Open Quantum Materials Database"}, "ground_state": {"method": "r²SCAN+rVV10", "program": "our DFT code", "energy_above_hull_meV_per_atom": 9, "magnetic_order": "none"}, "notes_on_the_results": {"notes": ["The band edges are HSE06's, by our DFT code, 1.3 eV apart. Aligned by the mean electrostatic potential, HSE06's valence-band top lies 0.28 eV below r²SCAN+rVV10's, and its conduction-band bottom 0.23 eV above r²SCAN+rVV10's, whose gap is 0.75 eV with the supercell's settings. These values leave out spin–orbit coupling, which narrows the ground state's gap by 0.14 eV. Unless it is said below, a deep level stays put while those edges move, so its depth changes by that edge's shift.", "The defect's levels aren't settled, since at a charge of −1 the whole cell rearranged. Started from the same rearrangement, the perfect supercell gains nothing that matters in PBEsol, so the rearrangement is the defect's own, and reaches too far for this cell.", "The study goes on without counting those runs of the defect, so none of the numbers below is settled. That leaves no calculated state at a charge of −1, though one there may be stable. It may lie far lower, so any formation energy below may be far too high, and any charge beyond those that were calculated is a guess. As the Fermi level rises through the gap, the defect's charge goes from +1 to 0. (+1/0) is shallow: no deeper state of its electron was found, and a hydrogen-like model with a calculated band mass of 0.11 free-electron masses binds it by roughly 0.011 eV.", "At a charge of +1, it has 1 Se at 2.88 Å and 3 Te at 3.05 to 3.24 Å, where Ag had 1 Se at 2.65 Å and 3 Te at 2.76 to 2.78 Å, and lies 0.8 Å off the site.", "Formation energy, not settled: 1.98 eV with the Fermi level in mid-gap (1.35 eV at the valence-band top and 2.60 eV at the conduction-band bottom), under the conditions of growth that favour the defect most, with chemical potentials, counted from the elements at 0 K, of −4.46 eV for Sr and 0.00 eV for Ag, in equilibrium with elemental Ag, solid Ag₂Te from the Materials Project, solid Ga₂Se₃ from the Materials Project, solid AgGaTe₂ from the Materials Project and solid SrGa₂Se₄ from the Materials Project. These energies put the crystal 9 meV per atom above its competing phases of other formulas, which is within the functional's error, so it is taken as level with them, which narrows the chemical potentials' range or fixes them.", "At a charge of −1 at least one starting structure didn't settle, or rearranged the whole cell, and is left out.", "These further numbers aren't settled. A state at a charge of −1 isn't counted, since the whole cell rearranged. If it is counted, then by r²SCAN+rVV10's own states, at +1 and −1, (+1/−1) lies 0.03 eV below the conduction-band bottom."]}, "run_times": {"this_property": ["Our DFT code, r²SCAN single point, 2 runs (8 atoms): 12 s (48 k-points) and 27 s (180 k-points) on 4 vCPUs (AMD EPYC).", "Our DFT code, r²SCAN single point with band energies (8 atoms, 120 k-points, bands at 157 k-points): 16 s on 16 vCPUs (AMD EPYC).", "Our DFT code, r²SCAN single point with band energies, 2 runs (8 atoms): 22 s (120 k-points, bands at 5 k-points) and 23 s (75 k-points, bands at 4 k-points) on 4 vCPUs (AMD EPYC).", "Our DFT code, HSE06 single point with band energies (8 atoms, 75 k-points, bands at 1 k-point): 2.2 min on 16 vCPUs (AMD EPYC).", "Our DFT code, HSE06 single point (8 atoms, 75 k-points): 2.1 min on 16 vCPUs (AMD EPYC).", "Our DFT code, r²SCAN DFPT Γ-point phonons, permittivity and Born charges with their ground state (8 atoms, 180 k-points, further k-points of its own for the field's response): 4.6 min on 16 vCPUs (AMD EPYC).", "pydefect, finite-size charge corrections, 12 runs: 2 to 3 s each on 4 vCPUs (AMD EPYC), summing to 30 s.", "Its runs, timed or not, include those on the perfect crystal, and any on an element, but not those behind its hull of competing phases."]}}